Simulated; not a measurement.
{"series": "Crystals in Pnma with 4 In, 4 Sr and 4 X in the primitive cell: Hall coefficients", "what_changes": "the element X, and at times its site or the structure's type", "about": "These values are gathered from the members' own records, and the series may have further members that aren't given here. A pair of members is compared in the methods that have both. The methods disagree on it if two put it in opposite orders, each by more than any stated margin, and it's otherwise too close to tell if one is within that margin. Signs are counted likewise. A percentage is null where the mean size is within the margin. Agreement between methods doesn't show that they're right.", "quantities": [{"quantity": "the mean weak-field Hall coefficient at 295 K, for equal mean free paths, in 1e-10 m³/C", "methods_and_checks": ["Plane-wave PAW DFT, on perfect crystals at zero pressure, some of which may really be disordered, or stable only at another pressure or temperature. The main method is r²SCAN. Every method takes the main one's 0 K lattice. The transport is semiclassical, and the scattering isn't calculated: all states are assumed to have equal paths. The mean is a third of the Hall tensor's trace, and is negative for electrons. Our Hall coefficients missed their lab check, which was fixed beforehand for equal paths. In 15 nonmagnetic compounds at room temperature, two of them silicides and none an aluminide, the main method's differed from the measured ones by a median 59%, with one sign wrong, and 5 of 14 elements' signs were wrong too. For equal times the compounds' differed by 57%, with no sign wrong. With the phonons' own scattering they differed by 39%, with no sign wrong, in the 14 that gave a value. Most of the measurements are of films or were read off figures, and three doubtful ones were left out. Other studies of three of our worst misses, which we looked for only afterwards, differ from those used by up to tenfold and lie nearer to ours, so these figures may overstate our errors up to twofold."], "members": [{"member": "SrPdIn (Pnma)", "note": "In HSE06 the program warned of a possible lower state, with a gap or unpaired spins, though true metals can get that warning too. None was searched for. In r²SCAN its bands' parts of the mean Hall coefficient for equal paths nearly cancel, so unequal scattering could change even its sign. In r²SCAN its ρλ differs 2.7-fold between directions, so a polycrystal's Hall coefficient can lie far from this mean.", "r²SCAN": 0.658, "PBEsol": 0.179, "LAK": 0.407, "HSE06": 0.607, "r²SCAN with spin–orbit coupling": 0.625}, {"member": "SrPtIn (Pnma)", "note": "In HSE06 the program warned of a possible lower state, with a gap or unpaired spins, though true metals can get that warning too. None was searched for. In r²SCAN its bands' parts of the mean Hall coefficient for equal paths nearly cancel, so unequal scattering could change even its sign. In r²SCAN its ρλ differs 2.2-fold between directions, so a polycrystal's Hall coefficient can lie far from this mean.", "r²SCAN": 0.623, "PBEsol": 0.574, "LAK": 0.494, "HSE06": 0.431, "r²SCAN with spin–orbit coupling": 0.973}, {"member": "SrAuIn (Pnma)", "note": "The mean Hall coefficient's sign depends on the scattering: r²SCAN's for equal paths is the opposite of that for equal times, and so may be wrong. In r²SCAN its bands' parts of the mean Hall coefficient for equal paths nearly cancel, so unequal scattering could change even its sign.", "r²SCAN": -0.702, "PBEsol": -0.718, "LAK": -0.801, "HSE06": -1.03, "r²SCAN with spin–orbit coupling": -0.381}], "agreement": {"margin": 0.05, "all methods": {"on_each_member's_sign": {"agree": 3, "disagree": 0}, "on_each_pair's_order": {"agree": 2, "disagree": 1}}, "PBEsol against r²SCAN": {"on_each_member's_sign": {"agree": 3, "disagree": 0}, "on_each_pair's_order": {"agree": 2, "disagree": 0, "too_close_to_tell": 1}, "mean_difference": -0.181, "mean_absolute_difference_as_percent_of_the_mean_size": 27.4, "mean_absolute_difference_in_changes_between_members_as_percent_of_their_mean_size": 34.0}, "LAK against r²SCAN": {"on_each_member's_sign": {"agree": 3, "disagree": 0}, "on_each_pair's_order": {"agree": 2, "disagree": 0, "too_close_to_tell": 1}, "mean_difference": -0.16, "mean_absolute_difference_as_percent_of_the_mean_size": 24.2, "mean_absolute_difference_in_changes_between_members_as_percent_of_their_mean_size": 11.2}, "HSE06 against r²SCAN": {"on_each_member's_sign": {"agree": 3, "disagree": 0}, "on_each_pair's_order": {"agree": 2, "disagree": 0, "too_close_to_tell": 1}, "mean_difference": -0.19, "mean_absolute_difference_as_percent_of_the_mean_size": 28.8, "mean_absolute_difference_in_changes_between_members_as_percent_of_their_mean_size": 20.4}, "r²SCAN with spin–orbit coupling against r²SCAN": {"on_each_member's_sign": {"agree": 3, "disagree": 0}, "on_each_pair's_order": {"agree": 2, "disagree": 0, "too_close_to_tell": 1}, "mean_difference": 0.213, "mean_absolute_difference_as_percent_of_the_mean_size": 35.5, "mean_absolute_difference_in_changes_between_members_as_percent_of_their_mean_size": 28.2}}}, {"quantity": "the mean weak-field Hall coefficient at 295 K, for equal relaxation times, in 1e-10 m³/C", "methods_and_checks": ["Plane-wave PAW DFT, on perfect crystals at zero pressure, some of which may really be disordered, or stable only at another pressure or temperature. The main method is r²SCAN. Every method takes the main one's 0 K lattice. The transport is semiclassical, and the scattering isn't calculated: all states are assumed to have equal times. The mean is a third of the Hall tensor's trace, and is negative for electrons. Our Hall coefficients missed their lab check, which was fixed beforehand for equal paths. In 15 nonmagnetic compounds at room temperature, two of them silicides and none an aluminide, the main method's differed from the measured ones by a median 59%, with one sign wrong, and 5 of 14 elements' signs were wrong too. For equal times the compounds' differed by 57%, with no sign wrong. With the phonons' own scattering they differed by 39%, with no sign wrong, in the 14 that gave a value. Most of the measurements are of films or were read off figures, and three doubtful ones were left out. Other studies of three of our worst misses, which we looked for only afterwards, differ from those used by up to tenfold and lie nearer to ours, so these figures may overstate our errors up to twofold."], "members": [{"member": "SrPdIn (Pnma)", "note": "In HSE06 the program warned of a possible lower state, with a gap or unpaired spins, though true metals can get that warning too. None was searched for. In r²SCAN its bands' parts of the mean Hall coefficient for equal paths nearly cancel, so unequal scattering could change even its sign. In r²SCAN its ρλ differs 2.7-fold between directions, so a polycrystal's Hall coefficient can lie far from this mean.", "r²SCAN": 1.38, "PBEsol": 1.21, "LAK": 1.27, "HSE06": 1.4, "r²SCAN with spin–orbit coupling": 1.32}, {"member": "SrPtIn (Pnma)", "note": "In HSE06 the program warned of a possible lower state, with a gap or unpaired spins, though true metals can get that warning too. None was searched for. In r²SCAN its bands' parts of the mean Hall coefficient for equal paths nearly cancel, so unequal scattering could change even its sign. In r²SCAN its ρλ differs 2.2-fold between directions, so a polycrystal's Hall coefficient can lie far from this mean.", "r²SCAN": 2.58, "PBEsol": 2.6, "LAK": 2.72, "HSE06": 2.37, "r²SCAN with spin–orbit coupling": 2.19}, {"member": "SrAuIn (Pnma)", "note": "The mean Hall coefficient's sign depends on the scattering: r²SCAN's for equal paths is the opposite of that for equal times, and so may be wrong. In r²SCAN its bands' parts of the mean Hall coefficient for equal paths nearly cancel, so unequal scattering could change even its sign.", "r²SCAN": 3.18, "PBEsol": 2.17, "LAK": 3.59, "HSE06": 2.2, "r²SCAN with spin–orbit coupling": 1.24}], "agreement": {"margin": 0.05, "all methods": {"on_each_member's_sign": {"agree": 3, "disagree": 0}, "on_each_pair's_order": {"agree": 1, "disagree": 2}}, "PBEsol against r²SCAN": {"on_each_member's_sign": {"agree": 3, "disagree": 0}, "on_each_pair's_order": {"agree": 2, "disagree": 1}, "mean_difference": -0.387, "mean_absolute_difference_as_percent_of_the_mean_size": 16.8, "mean_absolute_difference_in_changes_between_members_as_percent_of_their_mean_size": 57.2}, "LAK against r²SCAN": {"on_each_member's_sign": {"agree": 3, "disagree": 0}, "on_each_pair's_order": {"agree": 3, "disagree": 0}, "mean_difference": 0.147, "mean_absolute_difference_as_percent_of_the_mean_size": 9.2, "mean_absolute_difference_in_changes_between_members_as_percent_of_their_mean_size": 28.9}, "HSE06 against r²SCAN": {"on_each_member's_sign": {"agree": 3, "disagree": 0}, "on_each_pair's_order": {"agree": 2, "disagree": 1}, "mean_difference": -0.39, "mean_absolute_difference_as_percent_of_the_mean_size": 16.9, "mean_absolute_difference_in_changes_between_members_as_percent_of_their_mean_size": 55.6}, "r²SCAN with spin–orbit coupling against r²SCAN": {"on_each_member's_sign": {"agree": 3, "disagree": 0}, "on_each_pair's_order": {"agree": 1, "disagree": 2}, "mean_difference": -0.797, "mean_absolute_difference_as_percent_of_the_mean_size": 33.5, "mean_absolute_difference_in_changes_between_members_as_percent_of_their_mean_size": 104.4}}}, {"quantity": "the transverse magnetoresistance at 295 K, in 10 T and for a path of 10 nm, in %", "methods_and_checks": ["Plane-wave PAW DFT, on perfect crystals at zero pressure, some of which may really be disordered, or stable only at another pressure or temperature. The main method is r²SCAN. Every method takes the main one's 0 K lattice. The transport is semiclassical, and the scattering isn't calculated: all states are assumed to have equal paths. It's a mean over three axes at right angles, and has no lab check."], "members": [{"member": "SrPdIn (Pnma)", "note": "In HSE06 the program warned of a possible lower state, with a gap or unpaired spins, though true metals can get that warning too. None was searched for.", "r²SCAN": 3.0, "PBEsol": 3.2, "LAK": 3.1, "HSE06": 3.2, "r²SCAN with spin–orbit coupling": 4.1}, {"member": "SrPtIn (Pnma)", "note": "In HSE06 the program warned of a possible lower state, with a gap or unpaired spins, though true metals can get that warning too. None was searched for.", "r²SCAN": 2.7, "PBEsol": 2.8, "LAK": 2.7, "HSE06": 2.8, "r²SCAN with spin–orbit coupling": 2.4}, {"member": "SrAuIn (Pnma)", "r²SCAN": 2.8, "PBEsol": 3.0, "LAK": 2.5, "HSE06": 2.4, "r²SCAN with spin–orbit coupling": 2.6}], "agreement": {"margin": 0.01, "all methods": {"on_each_member's_sign": {"agree": 3, "disagree": 0}, "on_each_pair's_order": {"agree": 2, "disagree": 1}}, "PBEsol against r²SCAN": {"on_each_member's_sign": {"agree": 3, "disagree": 0}, "on_each_pair's_order": {"agree": 3, "disagree": 0}, "mean_difference": 0.167, "mean_absolute_difference_as_percent_of_the_mean_size": 5.9, "mean_absolute_difference_in_changes_between_members_as_percent_of_their_mean_size": 33.3}, "LAK against r²SCAN": {"on_each_member's_sign": {"agree": 3, "disagree": 0}, "on_each_pair's_order": {"agree": 2, "disagree": 1}, "mean_difference": -0.0667, "mean_absolute_difference_as_percent_of_the_mean_size": 4.7, "mean_absolute_difference_in_changes_between_members_as_percent_of_their_mean_size": 133.3}, "HSE06 against r²SCAN": {"on_each_member's_sign": {"agree": 3, "disagree": 0}, "on_each_pair's_order": {"agree": 2, "disagree": 1}, "mean_difference": -0.0333, "mean_absolute_difference_as_percent_of_the_mean_size": 8.2, "mean_absolute_difference_in_changes_between_members_as_percent_of_their_mean_size": 200.0}, "r²SCAN with spin–orbit coupling against r²SCAN": {"on_each_member's_sign": {"agree": 3, "disagree": 0}, "on_each_pair's_order": {"agree": 3, "disagree": 0}, "mean_difference": 0.2, "mean_absolute_difference_as_percent_of_the_mean_size": 18.8, "mean_absolute_difference_in_changes_between_members_as_percent_of_their_mean_size": 466.7}}}]}